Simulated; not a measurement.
{"formula": "Ba3Sc2Bi4", "space_group": "C2/m", "property": "phonon spectrum", "method": {"name": "harmonic phonons by finite displacements in r²SCAN+rVV10", "program": "The DFT code for the forces and phonopy 4.13 for the interpolation, with our own scripts for the force constants and sums", "known_error": "In our tests on crystals that r²SCAN makes metals without moments, the entropy at 298 K was typically 2% from the measured one and at worst 13% too low (13 crystals), the highest optical frequency at Γ, without any longitudinal shift, typically 4% and at worst 14% (14), and the zone's boundary wasn't tested."}, "notes": ["The force constants are from frozen waves at 6 distinct wavevectors, on a superlattice that is at least 9 Å across.", "The electrons are smeared by 0.15 eV, which weakens any anomaly that comes from the Fermi surface.", "On a superlattice under 10 Å across the displacements may be off by 5% or more, since it has few of the long waves on which they rest.", "The sums over the modes are given whether or not the crystal survives to each temperature, and leave out anharmonicity, thermal expansion and the electrons' part.", "The k-points can move a metal's low modes far: in our tests a denser mesh raised one by half in one metal, and made a large imaginary one real in another.", "An instability that the Fermi surface causes between the calculated wavevectors could be missed, as could a weak one to a uniform strain.", "The Debye temperature is that of a Debye spectrum with the same mean frequency, and can lie far from the usual one, which rests on the sound waves.", "The dispersion's lines are in the reciprocal axes of the conventional cell, and run from Γ up to the wave that doubles the primitive cell. A point with * is interpolated, which is least sure for the lowest branches, and can make a real mode imaginary. On a superlattice under 10 Å across, a low mode with * can be off by half or more, as one was in our test of HfVGe.", "Wavevectors q are in the reciprocal axes of the conventional cell.", "The vibrations are calculated without spin–orbit coupling, which can shift them with such heavy atoms."], "caution": "Some of these results are doubtful; see the notes after them.", "structure": {"cell": {"a": 18.274, "b": 4.812, "c": 8.53, "beta": 111.4}, "sites": [["Ba", "2a", 0, 0, 0], ["Ba", "4i", 0.1249, 0, 0.5463], ["Sc", "4i", 0.3258, 0, 0.0173], ["Bi", "4i", 0.217, 0, 0.2052], ["Bi", "4i", 0.4772, 0, 0.2719]], "relaxed_in": "r²SCAN+rVV10", "starting_structure": "a calculated one from the Alexandria database"}, "values": {"has_imaginary_modes": false, "highest_frequency_cm-1": 240, "optical_frequencies_at_gamma_cm-1": [38, 48, 48, 53, 57, 58, 63, 63, 64, 65, 74, 75, 78, 82, 89, 92, 100, 107, 164, 179, 187, 192, 224, 235], "frequencies_at_zone_boundary_cm-1": {"q = (1, 0, 0)": [23, 30, 31, 33, 45, 51, 54, 55, 59, 60, 63, 65, 68, 70, 73, 78, 78, 88, 95, 100, 109, 164, 179, 187, 193, 220, 239], "q = (0, 0, 1/2)": [24, 26, 39, 40, 44, 45, 47, 54, 57, 59, 60, 60, 71, 71, 73, 78, 87, 92, 92, 99, 111, 164, 179, 187, 195, 227, 239], "q = (1, 0, 1/2)": [27, 31, 35, 37, 42, 44, 51, 52, 53, 61, 62, 68, 73, 73, 79, 79, 82, 85, 88, 99, 112, 164, 179, 187, 193, 223, 240], "q = (1/2, 1/2, 1/2)": [37, 39, 40, 51, 52, 55, 57, 58, 60, 62, 64, 68, 70, 75, 76, 78, 86, 92, 92, 106, 108, 158, 159, 202, 203, 231, 235], "q = (1/2, 1/2, 0)": [40, 42, 47, 51, 53, 54, 55, 55, 60, 60, 62, 64, 68, 76, 76, 82, 85, 92, 94, 105, 110, 157, 159, 202, 202, 230, 233]}, "dispersion_cm-1": {"(ζ, 0, 0)": {"ζ = 0": [0, 0, 0, 38, 48, 48, 53, 57, 58, 63, 63, 64, 65, 74, 75, 78, 82, 89, 92, 100, 107, 164, 179, 187, 192, 224, 235], "ζ = 1/2*": [14, 17, 28, 35, 42, 51, 54, 58, 58, 60, 63, 64, 69, 72, 75, 76, 81, 88, 93, 100, 108, 164, 179, 187, 193, 221, 237], "ζ = 1": [23, 30, 31, 33, 45, 51, 54, 55, 59, 60, 63, 65, 68, 70, 73, 78, 78, 88, 95, 100, 109, 164, 179, 187, 193, 220, 239]}, "(0, ζ, 0)": {"ζ = 0": [0, 0, 0, 38, 48, 48, 53, 57, 58, 63, 63, 64, 65, 74, 75, 78, 82, 89, 92, 100, 107, 164, 179, 187, 192, 224, 235], "ζ = 1/2*": [43, 43, 45, 49, 52, 55, 55, 56, 60, 60, 63, 64, 68, 76, 78, 81, 85, 93, 94, 105, 110, 158, 159, 201, 203, 230, 233], "ζ = 1": [23, 30, 31, 33, 45, 51, 54, 55, 59, 60, 63, 65, 68, 70, 73, 78, 78, 88, 95, 100, 109, 164, 179, 187, 193, 220, 239]}, "(0, 0, ζ)": {"ζ = 0": [0, 0, 0, 38, 48, 48, 53, 57, 58, 63, 63, 64, 65, 74, 75, 78, 82, 89, 92, 100, 107, 164, 179, 187, 192, 224, 235], "ζ = 1/4*": [16, 16, 28, 38, 46, 50, 51, 51, 56, 60, 62, 68, 70, 70, 74, 78, 85, 90, 92, 99, 109, 164, 179, 187, 194, 225, 237], "ζ = 1/2": [24, 26, 39, 40, 44, 45, 47, 54, 57, 59, 60, 60, 71, 71, 73, 78, 87, 92, 92, 99, 111, 164, 179, 187, 195, 227, 239]}}, "density_of_states": {"bin_width_cm-1": 20, "percent_of_modes": [1, 9, 22, 27, 12, 7, 0, 3, 4, 5, 3, 7, 0]}, "mean_frequency_cm-1": 95, "mean_frequency_by_element_cm-1": {"Ba": 72, "Sc": 184, "Bi": 68}, "debye_temperature_of_the_mean_frequency_K": 182, "widest_gap_cm-1": 41, "branch_groups": [{"branches": 21, "range_cm-1": [0, 112], "kinetic_energy_percent": {"Bi": 55, "Ba": 43}}, {"branches": 4, "range_cm-1": [153, 208], "kinetic_energy_percent": {"Sc": 90}}, {"branches": 2, "range_cm-1": [220, 240], "kinetic_energy_percent": {"Sc": 92}}], "zero_point_energy_meV_per_atom": 17.7, "vibrational_free_energy_meV_per_atom": {"50 K": 16, "100 K": 6, "200 K": -27, "298 K": -73, "600 K": -256, "1000 K": -560}, "vibrational_entropy_J_per_K_mol_atoms": {"50 K": 11.3, "100 K": 23.9, "200 K": 39.5, "298 K": 49.1, "600 K": 66.3, "1000 K": 79.0}, "isochoric_heat_capacity_J_per_K_mol_atoms": {"50 K": 15.1, "100 K": 20.9, "200 K": 23.7, "298 K": 24.4, "600 K": 24.8, "1000 K": 24.9}, "isochoric_specific_heat_at_298_K_J_per_g_K": 0.164, "mean_on_site_force_constant_N_per_m": {"Ba": 47, "Sc": 96, "Bi": 71}, "rms_displacement_along_one_axis_at_298_K_Å": {"Ba": 0.126, "Sc": 0.117, "Bi": 0.119}, "rms_displacement_along_one_axis_at_0_K_Å": {"Ba": 0.044, "Sc": 0.051, "Bi": 0.038}, "rms_displacement_by_axis_at_298_K_Å": {"Ba": {"a": 0.126, "b": 0.124, "c": 0.131}, "Sc": {"a": 0.114, "b": 0.115, "c": 0.127}, "Bi": {"a": 0.119, "b": 0.116, "c": 0.123}}}, "ground_state": {"method": "r²SCAN+rVV10", "program": "dft", "energy_above_hull_meV_per_atom": 67, "magnetic_order": "none"}, "notes_on_the_results": {"notes": ["The zone's boundary is listed only where a wave doubles the cell. The softest mode there has 57% of its kinetic energy on Bi and 43% on Ba, and moves the atoms mostly along c.", "It's calculated as a metal, without LO–TO splitting, so if the real crystal has a gap, the top of each band of modes may be too low.", "The remaining notes are on the crystal's structure and ground state.", "The ground state's bands, in r²SCAN+rVV10, touch or overlap only slightly, and that functional can close a real gap.", "Spin–orbit coupling takes the ground state's density of states at the Fermi level from 0.19 to 0.26 per eV per atom."]}, "run_times": {"this_property": ["r²SCAN+rVV10 single point, 81 runs: from 14 s (9 atoms, 192 k-points) to 2.5 min (18 atoms, 96 k-points) on 16 vCPUs, summing to 75 min.", "phonopy, phonon spectrum and thermal properties from given force constants (9 atoms): 1 s on 4 vCPUs (Intel Xeon).", "phonopy, phonon density of states from given force constants (9 atoms): 2 s on 4 vCPUs (Intel Xeon).", "phonopy, phonon dispersion from given force constants (9 atoms): 2 s on 4 vCPUs (Intel Xeon).", "Together these used 20 vCPU-hours."]}}